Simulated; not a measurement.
{"formula": "CoIn2SnO6", "space_group": "R3", "property": "surface energy and band edges", "of": {"face": "(0 1 -1 2)", "terminations": ["2 O, with CoSn at 0.33 Å beneath it as cut", "2 O, with 2 In at 0.33 Å beneath it as cut"]}, "method": {"name": "r²SCAN on a slab", "program": "dft"}, "notes": ["The cut breaks 6.5 In–O (2.12 Å), 3.3 Co–O (2.06 Å) and 3.3 Sn–O (2.04 Å) bonds per nm², for the two new faces together.", "The slab's two sides differ, so its energy and stress are their means, and any pair of numbers is in the order of the terminations.", "The slab is bare and stoichiometric. A learned potential (PET-OMat) chose its cut and starting positions, from which r²SCAN relaxed it, with its middle held.", "The values leave out spin–orbit coupling.", "The remaining notes are on the crystal's structure and ground state.", "r²SCAN can choose the wrong magnetic order, or give one to a crystal that really has none.", "r²SCAN puts the magnetic metals Cr, Fe and Co too low in energy beside many of their compounds, so this crystal's energy above the hull may be too high."], "caution": "Some of these results are doubtful; see the notes after them.", "values": {"mean_surface_energy_J_per_m2": null, "ionisation_energy_eV": null, "electron_affinity_eV": null}, "structure": {"cell": {"a": 5.398, "c": 14.278}, "sites": [["Co", "3a", 0, 0, 0], ["In", "3a", 0, 0, 0.2166], ["In", "3a", 0, 0, 0.7178], ["Sn", "3a", 0, 0, 0.5062], ["O", "9b", 0.0139, 0.7125, 0.6052], ["O", "9b", 0.0209, 0.3125, 0.1068]], "relaxed_in": "r²SCAN", "starting_structure": "a calculated one from the Alexandria database", "slab": {"atoms": 40, "thickness_A": 15.6, "surface_cell": {"a": 5.4, "b": 5.69, "gamma": 90.0}}}, "ground_state": {"method": "r²SCAN", "program": "dft", "energy_above_hull_meV_per_atom": 57, "magnetic_order": "antiferromagnetic"}, "notes_on_the_results": {"notes": ["The slab, or the cell that it's set against, may not have kept the crystal's state of spins and orbitals. So its figures are unreliable, and none is given as a value.", "In r²SCAN+U (U = 2.3 eV on Co) the crystal has a gap of 1.42 eV. Here it's relaxed and cut without the U, since our slabs can't be started from the orbitals that it fills with one. The slab's d or f electrons may still have settled in other orbitals than the crystal's, which isn't checked directly.", "The remaining notes are on the crystal's structure and ground state.", "Without a U, the gap in r²SCAN of a compound with moments on an open d shell can be several times too narrow."], "on_the_method": {"known_error": "None applies, since it gives no value."}}, "run_times": {"this_property": ["The learned potential PET-OMat, first guess at the structure, which DFT may not use (20 atoms): 11 s on 4 vCPUs (AMD EPYC).", "The learned potential PET-OMat, screening and relaxations of candidate slabs, 6 runs: from 10 s (at most 96 atoms) to 7.3 min (at most 200 atoms, 6 faces) on 16 vCPUs (AMD EPYC), summing to 19 min.", "r²SCAN single point, with its SCF unconverged, 4 runs (spin-polarised, cell with vacuum): from 39 min (60 atoms, 24 k-points) to 1.9 h (60 atoms, 77 k-points) on 16 vCPUs, summing to 5.1 h.", "r²SCAN single point, with its SCF unconverged, 2 runs (180 atoms, 9 k-points, spin-polarised, cell with vacuum): 1.9 to 3.6 h each on 32 vCPUs (Intel Xeon).", "r²SCAN single point, out of memory, 2 runs (spin-polarised, cell with vacuum): 2 s (100 atoms, 18 k-points) and 2 s (180 atoms, 9 k-points) on 32 vCPUs.", "r²SCAN single point, 7 runs (spin-polarised): from 1.8 min (20 atoms, 150 k-points) to 3.2 h (60 atoms, 110 k-points, cell with vacuum) on 16 vCPUs, summing to 4.8 h.", "r²SCAN single point, 2 runs (60 atoms, spin-polarised, cell with vacuum): 46 min (24 k-points) and 1.7 h (77 k-points) on 32 vCPUs (AMD EPYC).", "r²SCAN relaxation in a fixed cell (40 atoms, 20 k-points, spin-polarised, cell with vacuum, 6 steps): 9.2 min on 16 vCPUs (AMD EPYC).", "r²SCAN relaxation in a fixed cell (40 atoms, 49 k-points, spin-polarised, cell with vacuum, 6 steps): 50 min on 32 vCPUs (AMD EPYC).", "r²SCAN relaxation in a fixed cell, with its SCF unconverged (40 atoms, 49 k-points, spin-polarised, cell with vacuum): 18 min on 16 vCPUs (AMD EPYC).", "r²SCAN single point with band energies, 2 runs (20 atoms, bands at 1 k-point, spin-polarised): 32 s (36 k-points) and 1.7 min (80 k-points) on 16 vCPUs.", "HSE06 single point with band energies (20 atoms, 36 k-points, bands at 2 k-points, spin-polarised): 15 min on 16 vCPUs (Intel Xeon).", "Together these used 459 vCPU-hours.", "These runs were for 4 cuts of its faces together."]}}